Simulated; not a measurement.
{"formula": "NiF2", "space_group": "P4_2/mnm", "property": "the elastic constants, and the bulk, shear and Young's moduli, in HSE06", "method": {"name": "small strains in HSE06, starting from the crystal as relaxed in HSE06", "program": "dft", "run_in": "HSE06", "as_run": ["The DFT code strained the relaxed crystal in HSE06. Its stresses aren't corrected for its coarse k-mesh, since r²SCAN may not hold this insulator's state."], "in_general": "The crystal is relaxed in HSE06, with D3 dispersion if its ground state is in HSE06+D3 or has layers, chains or molecules, and strained slightly along each independent direction, in its magnetic order. Each cell's atoms are relaxed on a coarse k-mesh, and r²SCAN's change of stress on a fine one corrects for that, except in magnetic, correlated or nearly gapless insulators. The moduli are Hill's means at 0 K. The DFT code relaxes the crystal and each strained cell's atoms, and gives the stresses. Our own scripts combine them and fit the constants."}, "notes": ["The DFT code strained the relaxed crystal in HSE06. Its stresses aren't corrected for its coarse k-mesh, since r²SCAN may not hold this insulator's state."], "values": {"bulk_modulus_in_HSE06_in_GPa": 118, "shear_modulus_in_HSE06_in_GPa": 47, "Young's_modulus_in_HSE06_in_GPa": 123}, "structure": {"cell": {"a": 4.678, "c": 3.083}, "sites": [["Ni", "2a", 0, 0, 0], ["F", "4f", 0.3036, 0.3036, 0]], "relaxed_in": "HSE06", "starting_structure": "a measured one from the Crystallography Open Database"}, "notes_on_the_results": {"notes": ["Elastic constants in GPa (atoms relaxed under strains of about 1%, x along a and y in the plane of a and b): C₁₁ = 144, C₁₂ = 105, C₁₃ = 88.7, C₃₃ = 218, C₄₄ = 45.3, C₆₆ = 97.8.", "A polycrystal, by Hill's mean: bulk modulus 118 GPa, shear modulus 46.5 GPa, Young's modulus 123 GPa, Poisson's ratio 0.33."]}, "run_times": {"this_calculation": ["HSE06 relaxation in a fixed cell for the elastic constants, 5 runs (6 atoms, 54 k-points, spin-polarised): from 35 s (3 steps) to 2.5 min (5 steps) on 16 vCPUs (Intel Xeon), summing to 7.3 min."]}}